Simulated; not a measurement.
{"formula": "C6H4PbS2", "space_group": "P2_1/c", "property": "relaxed structure and formation energy", "method": {"name": "r²SCAN+rVV10", "program": "our DFT code", "known_error": "On molecular and organic crystals with hydrogen in our tests, none with a Hubbard U, it put 14 formation energies 0.1 eV per atom below their measured enthalpies, and made volumes 5% too small, on average. Its competing phases and elements may have used any of our builds. Put on one zero, their energies agreed within 0.13 meV per atom in nine of ten, but about one magnetic run in fifty ended in another state."}, "notes": ["The values with spin–orbit coupling rest on a further run, with no atom moved. All the others leave it out. In our tests on six compounds, our DFT code and VASP differed by 0.01 eV per atom on average in the coupling's effect on the formation energy.", "The hull is built from a list of measured and predicted phases of these elements, in the same method. Most of those were relaxed by a learned potential and then loosely by DFT, which in a few left the potential's cell as it was.", "Without spin–orbit coupling, which lowers free atoms of Tl, Pb, Bi and Po, the cohesive energy is too high.", "The formation energy leaves out zero-point energy, which matters with so much hydrogen.", "An organic compound can lie far above the hull and still keep, since its bonds change only over high barriers.", "The groups are judged by their atoms' distances, and leave out bonds to metals.", "A label such as C1 counts that element's sites, in the structure's order.", "Our list of phases has no other structure of this formula, so none was compared.", "Without spin–orbit coupling, the gap in r²SCAN+rVV10 of a compound of Pb, Bi or Po can be far wider than the real one, as it is in PbTe and Bi₂Te₃.", "With spin–orbit coupling a gap in r²SCAN+rVV10 is usually too narrow, so it needn't be nearer the real one than the gap without."], "values": {"formation_energy_eV_per_atom": -0.026, "energy_above_hull_meV_per_atom": 177, "cohesive_energy_eV_per_atom": 5.01, "band_gap_eV": 1.33, "gap_is_direct": false, "least_direct_gap_eV": 1.43, "density_g_per_cm3": 3.45, "volume_Å3_per_atom": 12.84, "magnetic_order": "none", "formation_energy_with_spin_orbit_eV_per_atom": -0.008, "band_gap_with_spin_orbit_eV": 1.07, "least_direct_gap_with_spin_orbit_eV": 1.18, "covalent_groups_of_non_metals_per_formula_unit": {"C6H4S2": 1}, "dimensions_of_bonding": 3, "is_polar": false, "nearest_neighbours_Å": {"C–H": 1.08, "C–C": 1.39, "C–S": 1.77, "Pb–S": 2.85}, "neighbours": {"Pb": "6 S at 2.85 to 3.29 Å", "C1, C3, C4 and C5": "1 H at 1.08 to 1.09 Å and 2 C at 1.39 to 1.40 Å (C–C–C 120 to 121°)", "C2 and C6": "2 C at 1.40 Å (119° apart) and 1 S at 1.77 Å", "H1, H2, H3 and H4": "1 C at 1.08 to 1.09 Å", "S1 and S2": "1 C at 1.77 Å and 3 Pb at 2.85 to 3.29 Å"}, "lowest_mixture_of_other_formulas": [{"formula": "CH4", "space_group": "I-43m", "share_of_atoms": 0.385, "formation_energy_eV_per_atom": -0.258, "structure_is_from": "the Materials Project"}, {"formula": "C", "share_of_atoms": 0.385}, {"formula": "PbS", "space_group": "Fm-3m", "share_of_atoms": 0.154, "formation_energy_eV_per_atom": -0.671, "structure_is_from": "the Materials Project"}, {"formula": "S", "share_of_atoms": 0.077}], "energy_above_that_mixture_meV_per_atom": 177}, "measured": ["Measured at 293 K: a = 7.479 Å, b = 5.207 Å, c = 17.462 Å and β = 93.38° (Li et al., Catalysis Science & Technology, 2022; COD 1567180). The relaxed volume is 1.6% smaller. In the measured cell, the relaxed fractional coordinates put every atom within 0.25 Å of its measured place.", "Measured: volume 13.05 Å³/atom (293 K, diffraction)."], "structure": {"cell": {"a": 7.41, "b": 5.157, "c": 17.494, "beta": 92.41}, "sites": [["Pb", "4e", 0.2485, 0.1281, 0.2496], ["C", "4e", 0.0484, 0.6817, 0.9459], ["C", "4e", 0.0532, 0.5346, 0.0774], ["C", "4e", 0.1015, 0.7149, 0.0222], ["C", "4e", 0.398, 0.1869, 0.9607], ["C", "4e", 0.4399, 0.2165, 0.0383], ["C", "4e", 0.4579, 0.53, 0.4213], ["H", "4e", 0.0876, 0.6756, 0.4041], ["H", "4e", 0.1813, 0.6174, 0.5392], ["H", "4e", 0.3168, 0.1654, 0.4315], ["H", "4e", 0.3931, 0.113, 0.5676], ["S", "4e", 0.1211, 0.5866, 0.1742], ["S", "4e", 0.4013, 0.5801, 0.3234]], "relaxed_in": "r²SCAN+rVV10", "before_relaxation": {"source": "a measured one from the Crystallography Open Database", "space_group": "P2_1/c", "cell": {"a": 7.479, "b": 5.207, "c": 17.462, "beta": 93.38}, "sites": [["Pb", "4e", 0.2469, 0.1752, 0.2499], ["C", "4e", 0.046, 0.677, 0.9453], ["C", "4e", 0.053, 0.539, 0.0764], ["C", "4e", 0.099, 0.716, 0.022], ["C", "4e", 0.397, 0.18, 0.9589], ["C", "4e", 0.439, 0.217, 0.036], ["C", "4e", 0.458, 0.537, 0.4226], ["H", "4e", 0.0785, 0.7013, 0.4072], ["H", "4e", 0.1684, 0.6353, 0.5366], ["H", "4e", 0.3252, 0.1952, 0.4305], ["H", "4e", 0.3965, 0.133, 0.5615], ["S", "4e", 0.112, 0.615, 0.174], ["S", "4e", 0.405, 0.607, 0.322]]}}, "notes_on_the_results": {"notes": ["DFT reaches this structure both by itself and after a learned potential has taken the relaxation's first steps. No distortion of lower symmetry was looked for, except any that an order of spins or orbitals brings, so the crystal may be unstable against one.", "Through its 6 S, Pb shares edges with 6 Pb. That count leaves out C.", "The formation energy is relative to fcc Pb, graphite, H₂ molecules and orthorhombic S₈.", "The relaxed crystal is itself among the listed phases, and the Materials Project or the COD lists a sample in its space group.", "No moments survive from a start with parallel spins.", "The band gap is indirect, from a point near k = (0.1, 0.44, 0.31) to Γ. The least direct gap lies at Γ. Here k is in the reciprocal axes of the conventional cell."]}, "run_times": {"relaxation_and_ground_state": ["The learned potential PET-MAD, first guess at the structure, which DFT may not use (52 atoms): 45 s on 4 vCPUs (AMD EPYC).", "Our DFT code, r²SCAN+rVV10 single point, 4 runs (52 atoms): from 8 s (12 k-points) to 17 s (60 k-points) on 16 vCPUs (AMD EPYC), summing to 56 s.", "Our DFT code, r²SCAN+rVV10 relaxation, 3 runs (52 atoms): from 19 s (12 k-points, 10 steps) to 36 s (18 k-points, 13 steps) on 16 vCPUs (AMD EPYC), summing to 80 s.", "Our DFT code, r²SCAN+rVV10 single point with band energies, 3 runs (52 atoms, 18 k-points): from 17 s (bands at 21 k-points) to 39 s (bands at 41 k-points) on 16 vCPUs, summing to 81 s.", "Our DFT code, r²SCAN+rVV10+SOC single point with band energies, 2 runs (52 atoms, 12 k-points): 30 s (bands at 14 k-points) and 31 s (with a search for the band edges over many further k-points) on 16 vCPUs (AMD EPYC).", "Together these used 77 vCPU-minutes."]}}